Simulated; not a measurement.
{"formula": "Sr3Te2S", "space_group": "I4/mmm", "property": "lattice thermal conductivity", "of": {"temperature_K": 600}, "method": {"name": "the phonons' Boltzmann equation with three-phonon, four-phonon and isotope scattering, and wave-like tunnelling between branches, on forces from r²SCAN+rVV10", "program": "The DFT code, phono3py 4.13 and FourPhonon 1.3, with our own scripts for the force constants", "known_error": "In our tests near 300 K, some in PBEsol, crystals that were too anharmonic for this method or had imaginary modes came out at 0.3 to 4 times the measured value."}, "notes": ["Te and S are ordered here on sites with like surroundings, over which a real sample may mix them at random. The conductivity is the ordered model's. Scattering by disorder is left out, so the disordered alloy's may be several times lower, above all where it mixes unlike masses.", "An element's sites are numbered in the order in which the structure lists them.", "Wavevectors q are in the reciprocal axes of the conventional cell.", "The values leave out spin–orbit coupling.", "The remaining notes are on the crystal's structure and ground state.", "The gap in r²SCAN+rVV10 is typically 20 to 30% too narrow, by our tests.", "With spin–orbit coupling a gap in r²SCAN+rVV10 is usually too narrow, so it needn't be nearer the real one than the gap without."], "caution": "Some of these results are doubtful; see the notes after them.", "values": {"conductivity_W_per_m_K": null}, "structure": {"cell": {"a": 4.589, "c": 19.305}, "sites": [["Sr", "2a", 0, 0, 0], ["Sr", "4e", 0, 0, 0.3433], ["Te", "4e", 0, 0, 0.168], ["S", "2b", 0, 0, 0.5]], "relaxed_in": "r²SCAN+rVV10", "starting_structure": "a calculated one from the Alexandria database"}, "ground_state": {"method": "r²SCAN+rVV10", "program": "dft", "energy_above_hull_meV_per_atom": 64, "magnetic_order": "none"}, "notes_on_the_results": {"notes": ["The conductivity isn't settled, since at 600 K the calculated widths of its phonons are on average 13.5% of their frequencies, and we trust this perturbation theory only up to 8%. Without four-phonon scattering, whose calculated rates are unsure once they are so high, the mean width would be 7.7%. The fitted force constants give no imaginary phonon.", "The solution itself came to 1.61 W/(m K), as a mean over directions. That and the figures below may be far off, and count as no values. In our tests, crystals that were too anharmonic mostly came out at 0.4 to 0.9 times their measured conductivities, but CuI at 4 times. The force constants were fitted to the forces in 108 randomly displaced supercells, with Born charges found by perturbation theory with r²SCAN.", "By direction, the solution came to 1.80 W/(m K) in the plane of a and b, and 1.23 along c.", "The heat capacity is 1.21 MJ/(m³ K). In displacements as large as classical thermal motion's, the cubic forces are 25% of the harmonic ones. The strongest bonds set that figure, which says little of a loosely held atom. Over all the modes, most of which carry little heat, the phonons' widths are on average 13.5% of their frequencies, and would be 7.7% without four-phonon scattering. Four-phonon collisions make 29% of the scattering of those that carry the heat.", "Half of the heat is carried by phonons below 40 cm⁻¹, and nine tenths below 102, in a spectrum that reaches 256. Half is carried by free paths of over 12 nm, in modes that hold 1.5% of the heat capacity. Half is carried by phonons that are faster than 2.0 km/s, and half by those that live longer than 6.4 ps. These medians follow whichever modes still carry the heat, so more scattering can raise them.", "By frequency, in steps of 20 cm⁻¹ from zero, the shares of the heat are 25, 26, 13, 9, 16, 5 and 3%, with 3% above 140. By branch, counted from the lowest at each wavevector, the first 6 carry 37, 15, 10, 5, 5 and 5%, and the other 12 together 23%.", "These are the 8 modes with the largest shares of the heat on this mesh of 1,734 wavevectors, each with its number of equivalent wavevectors, its frequency, speed and lifetime, and their joint share: branch 1 at q = (1/17, 0, 0), ×4, 9 cm⁻¹, 2.0 km/s, 260 ps, 5.6%; branch 1 at q = (1/17, 1/17, 1/3), ×8, 17 cm⁻¹, 1.9 km/s, 74 ps, 2.8%; branch 1 at q = (1/17, 1/17, 0), ×4, 12 cm⁻¹, 1.9 km/s, 150 ps, 2.7%; branch 1 at q = (0, 0, 1/3), ×2, 12 cm⁻¹, 2.0 km/s, 170 ps, 2.6%; branch 2 at q = (0, 0, 1/3), ×2, 12 cm⁻¹, 2.0 km/s, 170 ps, 2.6%; branch 1 at q = (2/17, 1/17, 0), ×8, 19 cm⁻¹, 1.9 km/s, 67 ps, 2.0%; branch 3 at q = (1/17, 0, 1/3), ×8, 29 cm⁻¹, 4.2 km/s, 8.7 ps, 1.8%; branch 1 at q = (2/17, 2/17, 1/3), ×8, 26 cm⁻¹, 1.8 km/s, 68 ps, 1.6%. The modes nearest Γ also stand for the longer waves that the mesh misses, so their shares, and those of the lowest frequencies, depend on the mesh. The four-phonon rates are sampled at random, so the lifetime and share of a mode that is scattered mostly that way can be far off.", "It would be 55% higher without four-phonon scattering, the same with one isotope of each element, and the same by relaxation times. Tunnelling between modes gives 13% of it, or 0.22 W/(m K), which is left out of the shares of the heat above. Our own correction for the longest sound waves, which phono3py's mesh samples poorly, gives 8% of the conductivity. In grains of 100 nm, whose walls scatter every phonon, it is 1.24 W/(m K), or 77% as much. That includes 0.22 W/(m K) of tunnelling, which was calculated again with the walls' scattering added to the modes' widths. Of the heat in those grains, tunnelling aside, half is carried below 58 cm⁻¹ and nine tenths below 107, and the lowest three branches carry 50%. With tunnelling, the conductivity within such a grain is 1.41 W/(m K) along a, 1.41 along b and 0.90 along c. Tunnelling isn't calculated again for the mean values without four-phonon scattering and with one isotope of each element, but is held at 0.22 W/(m K).", "By the fitted force constants, the lowest optical mode at Γ is 46 cm⁻¹, moving the atoms mostly perpendicular to c, with 61% of its kinetic energy on Te and 39% on Sr (39% on Sr2); and the lowest mode of the waves that double the cell, at the zone-boundary point q = (0, 0, 1), is 31 cm⁻¹, moving the atoms mostly perpendicular to c, with 57% of its kinetic energy on Sr (29% on Sr1 and 28% on Sr2) and 37% on Te. Under 40 cm⁻¹ the fit can be off by tens of cm⁻¹, and can hide a weak instability. A mode can be low because its atoms are heavy, so these shares needn't show which atom is held most loosely.", "At 600 K its phonons are strongly damped. Heat then also shifts their frequencies, which is left out, and can change the value by a third or more.", "A separate calculation of its harmonic spectrum, by frozen waves, found no imaginary mode at its own wavevectors."]}, "run_times": {"this_property": ["Drawing of randomly displaced supercells: 1 s on 4 vCPUs (AMD EPYC).", "r²SCAN+rVV10 single point, 64 runs: from 5 s (24 atoms, 12 k-points) to 41 s (30 atoms, 3×3×3 k-mesh) on 16 vCPUs, summing to 12 min.", "r²SCAN+rVV10 single point, 48 runs: from 11 s (18 atoms, 12 k-points) to 34 s (18 atoms, 16 k-points) on 4 vCPUs, summing to 16 min.", "r²SCAN DFPT permittivity and Born charges with their ground state (6 atoms, 72 k-points, further k-points of its own for the field's response): 47 s on 4 vCPUs (Intel Xeon).", "phono3py and FourPhonon, phonon Boltzmann transport with three-phonon scattering and randomly sampled four-phonon processes, after a fit of force constants to given forces (6 atoms, 1,734 three-phonon q-points): 2.6 min on 16 vCPUs (AMD EPYC).", "Together these used 4.9 vCPU-hours."]}}